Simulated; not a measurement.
{"film": "amorphous MgAl₂O₄", "guest": "Co", "charge": "0", "method": "Plane-wave PAW DFT in our DFT code, at Γ, in fixed periodic cells with one added atom of the guest. Many starts were proposed by a learned potential, and r²SCAN found every structure here, with a cutoff of 330 eV, coarse grids and a held total spin. Energies are single points at those structures, with a free spin and the program's search for lower electronic states, in r²SCAN, r²SCAN+rVV10 and PBEsol at 570 eV, and in HSE06 and DD-PBE0 at 510 eV. (The cutoffs are smooth, and the program's warnings quote their upper ends, 10% higher.) Another method may prefer another site, spin or path than r²SCAN's. DD-PBE0 is PBE0 with 1/ε∞ of exact exchange, here 0.36. A full shell with a wide gap was tested for a magnetic state only in r²SCAN. There is no spin–orbit coupling, and no thermal or zero-point term. A cell's highest filled and lowest empty Kohn–Sham levels are given where they lie at the guest, shifted for its images, which can put them outside the gap.", "cells": "The film is modelled by 6 periodic cells, with no surface, which were chosen from 8 for a low energy and a wide gap. First the learned potential PET-MAD-S 1.6 quenched them from the melt at a median rate of about 60 K/ps, with springs to keep hot anions from pairing. r²SCAN, in an earlier build of our DFT code, then aged each by keeping whichever of over 100 local disturbances lowered it, and r²SCAN+rVV10 relaxed it to zero stress. This record uses 2 of them.", "check_against_measurements": "This film and charge haven't been checked. In the method's main check, which it missed, singly charged ions' barriers in SiO₂ and As₂Se₃ were about a quarter too low. Six looser comparisons were from 56% too low to 31% too high, and four disputed or doubtful measurements were missed by factors of 2 to 9.", "known_errors": "Cells' barriers scatter by a median 21% of their mean. A missed chain leaves a barrier too high, and a missed site too low. Searched twice as hard from another seed, 11 barriers under 2.8 eV moved by a mean of 7% (37% at worst). Higher ones are usually too high: 11 moved by a mean of 12% (39% at worst), mostly downwards. The RPA, at r²SCAN's structures, differed from 113 full shells' barriers by a mean of 4%, and VASP's r²SCAN from 14 barriers by 1%. In cells four times as large, 9 barriers at charge +1 moved by a mean of 1.4%, and 3 other saddles weren't found again. Real films have rarer and deeper traps, and other defects, than a few small cells do.", "film_alone": {"atoms_in_a_cell": {"Al": 30, "Mg": 15, "O": 60}, "density_g_per_cm3": 3.11, "r²SCAN_permittivity_at_Γ_as_a_median_of_three_cells": {"static": 8.49, "optical": 2.79}, "gap_at_Γ_eV": {"r²SCAN": 4.29, "r²SCAN+rVV10": 4.22, "PBEsol": 3.54, "HSE06": 5.33, "DD-PBE0": 7.17}}, "definitions": "A cell's barrier is the highest top on the lowest chain of hops found that takes the guest from its lowest site to a site at least 10 Å away, and counts from the lowest site. The search, in r²SCAN, pulled the guest from the low sites in many directions, ran elastic bands between some of them, converged the saddles that mattered, and relaxed to both sides of each. The other methods were run only at the first site and r²SCAN's one or two highest tops, so they can miss their own highest. It's that atom's own barrier, with no field and no other defect. The charge is the whole cell's, and the barrier has no correction for its images. The film's strain energy is that of its atoms as they stand, with the guest taken away, over the untouched film. Its lasting change compares the last site with the first, each emptied and relaxed. Two of the film's atoms count as bonded up to 0.33 Å over their covalent radii's sum, unless both are Si, Ge, B or P and they share two or more N, O or C neighbours. A bond is listed as broken or made only if their distance also changes by over 0.5 Å, and a metal's contacts with metals, Si or Ge aren't listed.", "this_charge's_mean_energy_over_the_stablest_at_mid-gap_eV": {"r²SCAN": 1.52, "HSE06": 2.54}, "mean_barrier_eV": {"r²SCAN": 2.22, "r²SCAN+rVV10": 2.21, "PBEsol": 2.05, "HSE06": 2.1, "DD-PBE0": 2.15}, "methods_spread_percent_of_r²SCAN's": 8, "methods_agree_on_the_cells'_order": false, "rates": {"about": "log₁₀ of the rate a second of such a move, from each method's mean barrier, with an assumed prefactor of 10¹³ a second, no field, and the film and the charge unchanged. An error of 0.2 eV is 1.5 powers of ten at 400 °C.", "100 °C": {"r²SCAN": -17.0, "r²SCAN+rVV10": -16.8, "PBEsol": -14.7, "HSE06": -15.4, "DD-PBE0": -16.0, "r²SCAN's_slowest_and_fastest_cells": [-18.5, -15.4]}, "400 °C": {"r²SCAN": -3.6, "r²SCAN+rVV10": -3.5, "PBEsol": -2.3, "HSE06": -2.7, "DD-PBE0": -3.1, "r²SCAN's_slowest_and_fastest_cells": [-4.5, -2.7]}}, "by_cell": {"cell 1": {"search": "196 pulls and 15 bands met 81 sites and 14 converged saddles, in 6,837 force calls, of which the last 4,149 gained little or nothing.", "barrier_eV": {"r²SCAN": 2.33, "r²SCAN+rVV10": 2.32, "PBEsol": 1.97, "HSE06": 2.2, "DD-PBE0": 2.21}, "r²SCAN": {"lowest_site": {"film's_bonds_changed": {"made": {"Mg–O": 1}}, "neighbours_Å": "O 2.05, O 2.14, O 2.24, Al 2.53", "guest's_Bader_charge_e": 0.22, "cell's_moment_μB": 3.0, "guest's_Hirshfeld_moment_μB": 2.23, "film's_strain_energy_eV": 0.76, "atoms_within_3.6_Å_of_the_guest_xyz": "O -0.86 -0.97 1.58; O 0.45 2.09 0.13; O -1.84 -0.83 -0.96; Al 2.35 -0.82 -0.46; Al -0.88 2.28 -1.09; O 2.29 -0.76 1.42; Al -2.09 -1.96 0.69; Al -1.28 -0.49 -2.70; O 1.57 -2.60 -0.38; O -2.39 1.93 0.02; Mg 0.89 -1.83 2.31; Al -3.03 0.38 -0.46; O 2.84 0.92 -0.88; O -1.57 1.30 -2.41; Al 2.20 2.34 -0.15; Al -1.19 0.06 3.00; O 2.02 -1.10 -2.28; Mg -0.16 2.98 1.74; Mg 2.00 0.94 -2.68; O -1.18 1.78 2.89; Al 1.02 -2.62 -2.25"}, "highest_top": {"distance_from_the_lowest_site_Å": 3.1, "film's_bonds_changed_since_then": {"broken": {"Al–O": 1, "Mg–O": 1}, "made": {"Al–O": 1, "Mg–O": 1}}, "neighbours_Å": "O 1.99, O 2.02, O 2.08, O 2.26, O 2.33, Al 2.35, Al 2.47", "guest's_Bader_charge_e": 0.63, "cell's_moment_μB": 3.0, "guest's_Hirshfeld_moment_μB": 1.86, "film's_strain_energy_eV": 1.9, "atoms_within_3.6_Å_of_the_guest_xyz": "O -0.32 0.08 -1.97; O -0.10 2.02 0.02; O -0.32 -1.96 0.60; O 1.85 -0.53 1.19; O -0.73 0.29 2.19; Al 0.36 -1.13 2.03; Al -0.49 -1.75 -1.67; Al -1.01 1.70 -1.63; Al -0.22 1.95 1.80; Al 2.30 -1.86 0.09; O 1.29 -2.27 -1.41; O -2.57 1.30 -0.96; Mg -2.12 -2.51 1.08"}, "hops": [{"top_eV": 1.73, "neighbours_at_the_top_Å": "O 1.91, O 2.00, O 2.29, Al 2.35, O 2.44, Mg 2.98", "next_site_eV": 1.44, "neighbours_there_Å": "O 2.06, O 2.13, O 2.13, O 2.30, O 2.34, Al 2.34, Mg 2.51, Mg 2.61", "guest_moves_Å": 3.4, "film's_largest_move_Å": 0.7, "lesser_sites_passed": 1}, {"top_eV": 1.84, "top_is": "the highest point of a pull or a band, as no saddle converged", "neighbours_at_the_top_Å": "O 1.87, O 1.94, O 2.11, Mg 2.44", "next_site_eV": 1.03, "neighbours_there_Å": "O 1.81, O 1.99, O 2.17, O 2.45, Mg 2.50", "guest_moves_Å": 1.3, "film's_largest_move_Å": 1.0}, {"top_eV": 1.66, "top_is": "the highest point of a pull or a band, as no saddle converged", "neighbours_at_the_top_Å": "O 1.81, O 1.89, Mg 2.56", "next_site_eV": 0.07, "neighbours_there_Å": "O 2.04, O 2.14, O 2.26, Al 2.53", "guest_moves_Å": 3.9, "film's_largest_move_Å": 1.0, "lesser_sites_passed": 1}, {"top_eV": 2.33, "neighbours_at_the_top_Å": "O 1.99, O 2.02, O 2.08, O 2.26, O 2.33, Al 2.35, Al 2.47", "next_site_eV": 0.32, "neighbours_there_Å": "O 2.00, O 2.11, O 2.14, O 2.21", "guest_moves_Å": 4.8, "film's_largest_move_Å": 0.6}, {"top_eV": 2.09, "neighbours_at_the_top_Å": "O 2.10, O 2.21, O 2.26, Mg 2.42, Mg 2.58, Al 2.58", "next_site_eV": 1.03, "neighbours_there_Å": "O 1.81, O 1.99, O 2.17, O 2.45, Mg 2.50", "guest_moves_Å": 3.5, "film's_largest_move_Å": 1.1}, {"top_eV": 1.66, "top_is": "the highest point of a pull or a band, as no saddle converged", "neighbours_at_the_top_Å": "O 1.81, O 1.89, Mg 2.56", "next_site_eV": 0.07, "neighbours_there_Å": "O 2.04, O 2.14, O 2.26, Al 2.53", "guest_moves_Å": 3.9, "film's_largest_move_Å": 1.0, "lesser_sites_passed": 1}], "film's_bonds_changed_at_the_end": {"broken": {"Mg–O": 1}, "made": {"Mg–O": 1}}, "lasting_change_in_the_film_eV": 0.04}}, "cell 2": {"search": "177 pulls and 11 bands met 66 sites and 14 converged saddles, in 4,962 force calls, of which the last 3,846 gained little or nothing.", "barrier_eV": {"r²SCAN": 2.1, "r²SCAN+rVV10": 2.09, "PBEsol": 2.13, "HSE06": 2.0, "DD-PBE0": 2.1}, "r²SCAN": {"lowest_site": {"film's_bonds_changed": {"made": {"Mg–O": 1}}, "neighbours_Å": "O 1.97, O 2.06, O 2.19, O 2.29, Al 2.38", "guest's_Bader_charge_e": 0.01, "cell's_moment_μB": 1.0, "guest's_Hirshfeld_moment_μB": 1.34, "highest_filled_level": {"over_the_film's_valence_edge_eV": 2.51, "share_on_the_guest": 0.81}, "film's_strain_energy_eV": 1.6, "atoms_within_3.6_Å_of_the_guest_xyz": "O 1.01 -0.84 -1.47; O -1.68 0.69 0.98; O -1.01 0.59 -1.84; O 0.92 1.05 1.82; Al 0.79 -2.23 -0.23; Al -0.57 1.97 1.53; Al -0.77 -1.19 -2.30; Mg 2.23 0.75 -1.49; Al 0.69 -0.48 2.71; Mg -2.68 0.71 -0.86; O -0.51 -2.80 -1.42; O -0.98 -1.23 2.79; O -2.61 -2.04 0.53; Al -1.42 -2.56 1.68; Al -0.24 1.67 -2.97; O -0.61 3.37 0.57; O 0.16 -3.28 1.22; Al -2.21 0.21 2.72; O 3.51 0.33 0.04; Mg 2.91 1.31 1.62"}, "highest_top": {"distance_from_the_lowest_site_Å": 7.7, "film's_bonds_changed_since_then": {"broken": {"Mg–O": 1}, "made": {"Al–O": 1, "Mg–O": 1}}, "neighbours_Å": "O 2.06, O 2.12, O 2.16, Al 2.44, Al 2.46, O 2.52, Al 2.54", "guest's_Bader_charge_e": 0.08, "cell's_moment_μB": 1.0, "guest's_Hirshfeld_moment_μB": 1.51, "highest_filled_level": {"over_the_film's_valence_edge_eV": 3.12, "share_on_the_guest": 0.55}, "film's_strain_energy_eV": 1.99, "atoms_within_3.6_Å_of_the_guest_xyz": "O -1.30 0.26 -1.58; O 1.29 1.23 -1.14; O 0.62 1.23 1.66; Al -1.52 -1.49 -1.19; Al 2.07 1.22 0.51; O 2.41 -0.55 0.49; Al -2.12 -0.15 1.39; Al 0.20 0.95 -2.47; O -2.06 1.62 1.44; O -2.52 -1.59 0.34; Al -0.63 2.56 1.49; O -0.23 -2.38 -1.97; Al 0.35 0.05 3.09; O -1.38 -0.64 2.90; O -0.24 3.41 0.03; O 0.93 -1.72 2.95; O 0.40 -0.41 -3.51; Al 3.25 -1.03 -1.02"}, "hops": [{"top_eV": 1.13, "neighbours_at_the_top_Å": "O 2.07, O 2.25, Al 2.25, O 2.29, O 2.35, Al 2.37, Mg 2.88", "next_site_eV": 0.51, "neighbours_there_Å": "O 1.95, O 1.99, O 2.50, Al 2.60, Mg 2.73", "guest_moves_Å": 3.2, "film's_largest_move_Å": 0.5}, {"top_eV": 2.09, "neighbours_at_the_top_Å": "O 1.91, O 2.00, O 2.22, O 2.41, O 2.49, Mg 2.55", "next_site_eV": 0.83, "neighbours_there_Å": "O 1.87, O 1.94, O 2.07, Al 2.31, Mg 2.71", "guest_moves_Å": 3.2, "film's_largest_move_Å": 1.0}, {"top_eV": 2.1, "neighbours_at_the_top_Å": "O 2.06, O 2.12, O 2.16, Al 2.44, Al 2.46, O 2.52, Al 2.54", "next_site_eV": 0.8, "neighbours_there_Å": "O 2.12, O 2.17, Al 2.77", "guest_moves_Å": 4.5, "film's_largest_move_Å": 0.8, "lesser_sites_passed": 1}, {"top_eV": 1.24, "neighbours_at_the_top_Å": "O 2.04, O 2.50, Al 2.68", "next_site_eV": 1.16, "neighbours_there_Å": "O 1.94, O 2.01, Al 2.39", "guest_moves_Å": 1.7, "film's_largest_move_Å": 0.3}], "film's_bonds_changed_at_the_end": {"broken": {"Mg–O": 1}, "made": {"Mg–O": 2}}, "lasting_change_in_the_film_eV": 0.19}}}, "doubts": ["Some of these results are doubtful; see the notes after them."], "notes_on_the_results": {"doubts": ["At the lowest site in cell 1, the state in PBEsol has a moment of about 1 μB, but the structure was found with 3.", "At the lowest site in cell 1, the program questions the state or energy in PBEsol (changed_orbitals).", "At the highest top in cell 1, in r²SCAN, r²SCAN+rVV10, PBEsol, HSE06 and DD-PBE0, an electron lies in the film, away from the guest.", "At the highest top in cell 1, the state in PBEsol has a moment of about 1 μB, but the structure was found with 3.", "At the highest top in cell 1, the program questions the state or energy in HSE06 and DD-PBE0 (gap_may_close).", "At the lowest site in cell 2, the program questions the state or energy in PBEsol (changed_orbitals)."]}, "run_times": ["further relaxations at one charge, in r²SCAN at the searches' cutoff, in our DFT code, 2 runs (106 atoms): 129 to 198 s each on one H100.", "a stretch of the search for hops, in r²SCAN at the searches' cutoff, in our DFT code, 2 runs (106 atoms): 1,519 to 1,966 s each on one H100.", "bands that could complete a lower chain, in r²SCAN at the searches' cutoff, in our DFT code, 2 runs (106 atoms): 84 to 89 s each on one H100.", "single points in r²SCAN, with the search for lower states, in our DFT code, 8 runs (105 to 106 atoms): 60 to 798 s each on 8 vCPUs (AMD EPYC 9755).", "single points in r²SCAN, then r²SCAN+rVV10, then PBEsol, with the search for lower states, in our DFT code, 5 runs (106 atoms): 169 to 310 s each on 8 vCPUs (AMD EPYC 9755).", "single points in HSE06, then DD-PBE0, with the search for lower states, in our DFT code, 5 runs (106 atoms): 31 to 40 s each on one H100.", "relaxations of the film with the guest taken out, in r²SCAN at the searches' cutoff, in our DFT code, 2 runs (105 atoms): 102 to 157 s each on 4 vCPUs (AMD EPYC 9755)."]}